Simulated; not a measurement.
{"formula": "CeHf3O8", "space_group": "P-1", "property": "lattice thermal conductivity", "of": {"temperature_K": 300}, "method": {"name": "the phonons' Boltzmann equation with three-phonon, four-phonon and isotope scattering, and wave-like tunnelling between branches, on forces from r²SCAN", "program": "The DFT code, phono3py 4.13 and FourPhonon 1.3, with our own scripts for the force constants", "known_error": "In our test of r²SCAN near 300 K on 44 crystals that are bonded in three dimensions, it lay typically 13% above single crystals' measured values and 50% above polycrystals', and one in ten was off by a factor of 2."}, "notes": ["The conductivity is the ordered model's. Scattering by disorder is left out, so the disordered alloy's may be several times lower, above all where it mixes unlike masses.", "The conductivity is a mean over directions, for the perfect lattice as it is at 0 K, whether or not that survives to this temperature.", "The force constants were fitted to the forces in 142 randomly displaced supercells, with Born charges found by perturbation theory with r²SCAN.", "The strongest bonds set the cubic forces' share, which says little of a loosely held atom.", "The carriers' medians are weighted by the heat that each mode carries, and that of the free path needn't be the product of the other two. These medians follow whichever modes still carry the heat, so more scattering can raise them.", "Branches are counted from the lowest at each wavevector.", "The phonons' mesh has 315 wavevectors, and a listed mode's share of the heat is that of all its equivalent wavevectors together. The modes nearest Γ also stand for the longer waves that the mesh misses, so their shares, and those of the lowest frequencies, depend on the mesh.", "Tunnelling between branches is in the conductivity, and is left out of the shares of the heat and of the medians. Tunnelling isn't calculated again for any figure in grains, with one isotope or without four-phonon scattering.", "The grains' walls are taken to scatter every phonon.", "Wavevectors q are in the reciprocal axes of the conventional cell.", "The values leave out spin–orbit coupling.", "The remaining notes are on the crystal's structure and ground state.", "The gap in r²SCAN is typically 20 to 30% too narrow, by our tests."], "structure": {"cell": {"a": 5.239, "b": 5.429, "c": 10.404, "alpha": 89.47, "beta": 88.98, "gamma": 82.34}, "sites": [["Ce", "2i", 0.2369, 0.2131, 0.2633], ["Hf", "2i", 0.2225, 0.7101, 0.4822], ["Hf", "2i", 0.2289, 0.2222, 0.7698], ["Hf", "2i", 0.2333, 0.7095, 0.9865], ["O", "2i", 0.0119, 0.4838, 0.1216], ["O", "2i", 0.0455, 0.9601, 0.1212], ["O", "2i", 0.0505, 0.465, 0.6238], ["O", "2i", 0.065, 0.9808, 0.6203], ["O", "2i", 0.4281, 0.9067, 0.8629], ["O", "2i", 0.4434, 0.8539, 0.3464], ["O", "2i", 0.4483, 0.3687, 0.4094], ["O", "2i", 0.4683, 0.3985, 0.8906]], "relaxed_in": "r²SCAN", "starting_structure": "an ordered model of a disordered alloy, made by putting other elements into a structure from the Materials Project or the Crystallography Open Database and relaxing it with the learned potential PET-OMat"}, "values": {"conductivity_W_per_m_K": 3.3, "conductivity_by_axis_W_per_m_K": {"a": 3.4, "b": 3.6, "c": 3.0}, "principal_conductivities_W_per_m_K": [2.8, 3.4, 3.8], "isotopically_pure_conductivity_W_per_m_K": 3.3, "conductivity_in_100_nm_grains_W_per_m_K": 2.7, "lattice_thermal_diffusivity_mm2_per_s": 1.3, "isochoric_heat_capacity_MJ_per_m3_K": 2.64, "heat_carriers": {"median_free_path_nm": 13, "median_speed_km_per_s": 2.5, "median_lifetime_ps": 5.3, "percent_of_heat_capacity_that_carries_half_the_heat": 1.1}, "frequency_below_which_heat_is_carried_cm-1": {"50%": 60, "90%": 301}, "percent_of_heat_by_frequency_cm-1": {"0 to 50": 40, "50 to 100": 28, "100 to 150": 11, "150 to 200": 6, "200 to 250": 2, "250 to 300": 2, "300 to 350": 2, "350 to 400": 3, "400 to 450": 1, "over 450": 4}, "percent_of_heat_by_branch": {"1": 17, "2": 27, "3": 15, "4": 4, "5": 3, "6": 2, "7 to 72": 32}, "modes_that_carry_the_most_heat": [{"branch": 3, "at": "q = (1/9, 0, 0)", "equivalent_wavevectors": 2, "frequency_cm-1": 43, "speed_km_per_s": 5.7, "lifetime_ps": 16, "percent_of_heat": 2.9}, {"branch": 2, "at": "q = (1/9, 0, 0)", "equivalent_wavevectors": 2, "frequency_cm-1": 23, "speed_km_per_s": 3.4, "lifetime_ps": 35, "percent_of_heat": 2.3}, {"branch": 2, "at": "q = (1/9, 1/7, 0)", "equivalent_wavevectors": 2, "frequency_cm-1": 34, "speed_km_per_s": 3.4, "lifetime_ps": 31, "percent_of_heat": 2.2}, {"branch": 1, "at": "q = (0, 1/7, 0)", "equivalent_wavevectors": 2, "frequency_cm-1": 20, "speed_km_per_s": 3.2, "lifetime_ps": 23, "percent_of_heat": 1.8}, {"branch": 3, "at": "q = (0, 1/7, 0)", "equivalent_wavevectors": 2, "frequency_cm-1": 48, "speed_km_per_s": 5.2, "lifetime_ps": 8.4, "percent_of_heat": 1.7}, {"branch": 2, "at": "q = (0, 1/7, −1/5)", "equivalent_wavevectors": 2, "frequency_cm-1": 36, "speed_km_per_s": 3.1, "lifetime_ps": 30, "percent_of_heat": 1.6}, {"branch": 3, "at": "q = (1/9, 1/7, 0)", "equivalent_wavevectors": 2, "frequency_cm-1": 48, "speed_km_per_s": 5.1, "lifetime_ps": 9.0, "percent_of_heat": 1.4}, {"branch": 2, "at": "q = (1/9, 0, 1/5)", "equivalent_wavevectors": 2, "frequency_cm-1": 31, "speed_km_per_s": 3.2, "lifetime_ps": 29, "percent_of_heat": 1.4}], "heat_capacity_weighted_anharmonic_linewidth_percent_of_frequency": 2.8, "cubic_forces_at_classical_thermal_displacements_percent_of_harmonic": 13, "four_phonon_percent_of_heat_carrying_phonons_scattering": 7, "tunnelling_percent_of_conductivity": 18}, "ground_state": {"method": "r²SCAN", "program": "dft", "energy_above_hull_meV_per_atom": 62, "magnetic_order": "none"}, "notes_on_the_results": {"notes": ["The direction of the lowest principal value lies 27° from the normal to a and b.", "The conductivity would be 7% higher without four-phonon scattering, and 1% lower in the relaxation-time approximation.", "Our own correction for the longest sound waves, which phono3py's mesh samples poorly, gives 11% of the conductivity.", "A separate calculation of its harmonic spectrum, by frozen waves, found no imaginary mode at its own wavevectors."]}, "run_times": {"this_property": ["Drawing of randomly displaced supercells: 4 s on 4 vCPUs (Intel Xeon).", "r²SCAN single point, 118 runs: from 32 s (72 atoms, 2×2×2 k-mesh) to 3.5 min (120 atoms, 2×2×2 k-mesh) on 16 vCPUs (AMD EPYC), summing to 2.6 h.", "r²SCAN single point, 28 runs: from 52 s (72 atoms, 2 k-points) to 2.3 min (72 atoms, 4 k-points) on 4 vCPUs (AMD EPYC), summing to 50 min.", "r²SCAN DFPT permittivity and Born charges with their ground state (24 atoms, 50 k-points, 72-point k-mesh for the field's response in a reduced basis): 4.8 min on 16 vCPUs (AMD EPYC).", "phono3py and FourPhonon, phonon Boltzmann transport with three-phonon scattering and randomly sampled four-phonon processes, after a fit of force constants to given forces (24 atoms, 315 three-phonon q-points): 17 min on 16 vCPUs (AMD EPYC).", "Together these used 50 vCPU-hours."]}}